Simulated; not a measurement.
{"series": "Selective deposition: AlMe₂(OiPr) [isopropoxodimethylaluminium], with no inhibitor, on two surfaces. The first is each member in turn, and the second is amorphous SiO₂ with 4.1 OH per nm²", "what_changes": "the first surface", "about": "These values are gathered from the members' own records, and the series may have further members that aren't given here. A pair of members is compared in the methods that have both. The methods disagree on it if two put it in opposite orders, each by more than any stated margin, and it's otherwise too close to tell if one is within that margin. Signs are counted likewise. A percentage is null where the mean size is within the margin. Agreement between methods doesn't show that they're right.", "quantities": [{"quantity": "log₁₀ of the precursor's uptake on the first surface over that on the second, at 250 °C", "methods_and_checks": ["Plane-wave PAW DFT, on periodic slabs. Learned potentials quenched any glass and proposed the poses and paths, and r²SCAN+rVV10 refined the lowest, so it gives the structures, bond lengths and charges. The other functionals' energies are single points on those structures, with hybrids only where the slab has a gap. A lower pose or path may exist, and only a few sorts of first reaction were searched. Rates are by transition-state theory, with the precursor at 10 Pa, and some vibrations only estimated. They can't exceed the collisions, so methods that reach that limit agree whatever their barriers. The precursor's uptake is how often an empty site gains it for at least a second. Where the bound molecule stays that long, every collision is assumed to count, less any that a calculated saddle before that state turns back. Otherwise it's the collisions times the chance of its likeliest reaction that leaves its central atom there. It has a range where a product can fall back or carry that atom off, or where the whole molecule, if it ignored its neighbours, would fill most sites but leaves within a second, as the further step that uses that state up takes a second or no time. Where r²SCAN+rVV10 has a by-product leave within that second, its calculated exit is the further step, and gives no range. A method that gives a member such a range has no value for it, so the tallies leave it out, and can overstate the agreement. An H that splits off on a metal is assumed not to return. rev-vdW-DF2 and optB88-vdW are close kin, so their agreement shows little. A star marks what is bound to the surface, and ·H a molecule or ligand that has taken up a hydrogen. This method's transition states missed our check against measurements: r²SCAN+rVV10 put 18 of 19, mostly of small molecules on silicon and metals, lower against the gas than experiments do, and was off by 0.38 eV on average (76% of their mean size, or 3.7 decades in a rate at 250 °C), and rev-vdW-DF2 by 0.30 eV (59%). A second check judged r²SCAN+rVV10's mean errors by pass marks that we fixed beforehand. Its measurements are mostly of small molecules, and its desorptions mostly of weakly bound ones, near 200 K. The 55 free-energy barriers to desorption from metals were 22% off, mostly too high, which passes, but is no better than guessing one value for all (rev-vdW-DF2 was 30% off, mostly too low, and misses). Without Au and Ag r²SCAN+rVV10's error is 32%, which would miss. The 31 on bare oxides and graphite were 18% off, which passes (rev-vdW-DF2 was 29% off, and misses). The 20 prefactors of desorption were 1.5 decades off, mostly too high, which only just passes, but is no better than guessing one value for all. The 16 free-energy barriers to a first reaction on metals were 26% off, mostly too low, which misses (rev-vdW-DF2 was 26% off, mostly too low, and misses). The 14 free-energy barriers to a layer's decomposition on metals were 51% off, mostly too high, which misses, and is no better than guessing one value for all (rev-vdW-DF2 was 50% off, and misses). The worst was four times too high, in a perfect layer that left its fragments no free site, and 3 more layers gave no value. The 10 chances that a precursor reacts at a collision were 4.2 decades off, too high in 8, which misses, and is no better than guessing one value for all (rev-vdW-DF2 was 4.0 decades off, too high in 8, and misses). About half of those references are our estimates from the dose that saturates a face, whereas the calculation is for its best site. The 12 chances that H₂ or CH₄ reacts at a collision with a metal were 1.6 decades off, too high in 12, which passes (rev-vdW-DF2 was 1.0 decades off, too high in 10, and passes). The 43 full layers' densities were 27% off, which misses. On metals the outcome was right for 42 of 43 molecules that react on heating, and 18 of 27 that leave whole, which misses. Another 5 of its slowest cases hadn't ended. No rate was checked for a precursor of Mo, Ru or Hf, on a native oxide, or for any precursor on a layer. Such calculations failed our test of whether they predict a measured selectivity. A kinetic rule, which we fixed beforehand, turned their energies into a call of growth on one surface, on the other, or with no selectivity. It was right for 22 of 50 published cases (44%), where always saying “no selectivity” is right for 25. Of the 25 selective cases it got 6 and had 3 backwards, and it called 9 of the other 25 selective. Where all the functionals agreed it was right for 19 of 38. On 24 further cases it got 11, as does that same guess. This tests the slabs, the energies and that rule together, and says nothing of any one energy's accuracy. The simpler comparisons of rates that are given here weren't tested themselves, and neither they nor the methods' agreement should be read as a forecast of whether or where a film grows. Each surface is one small, ideal patch, which is taken to stay as it is. A rate is that of the most reactive site that was found, however scarce, so a face with few such sites can seem as reactive as one with many. Steps, grain boundaries, dirt, later reactions, the precursor's decomposition in the gas and the growth of nuclei are left out, so a ratio of first steps' rates isn't a film's selectivity."], "members": [{"member": "Cu₂O(100) with 5.6 bridging OH per nm² (a model of copper's native oxide)", "note": "By r²SCAN+rVV10, on oxidised Cu the precursor is taken up by reacting (O–H* + AlMe₂(OiPr) → O–AlMe₂* + iPrOH), at about 10^4 s⁻¹. On SiO₂ the precursor is taken up by reacting (O–H* + AlMe₂(OiPr) → O–AlMe₂* + iPrOH), at about 10^4 s⁻¹. On SiO₂ DFT didn't search for a barrier on the way to that path's start, so the rate may be too high. Its calculated uptake is within tenfold on the two by all 4 methods. It's over 1 s⁻¹ on both by all 4 methods. Its binding on oxidised Cu has these doubts. The face has rearranged under the bound molecule, in that 1 of its Cu–O bonds parted. The binding includes that, and no barrier to it was searched for.", "r²SCAN+rVV10": 0.0, "rev-vdW-DF2": 0.0, "optB88-vdW": 0.0, "HSE06-D3(BJ)": 0.0}, {"member": "a disordered RuO₂ layer on Ru(0001), with 3.8 OH per nm² (a model of ruthenium's native oxide)", "note": "By r²SCAN+rVV10, on oxidised Ru the precursor binds by 3.0 eV and stays, and is assumed to be taken up at every collision, which is an upper limit, as any barrier on its way in is left out. On oxidised Ru its bound state already has a bond far longer than in the gas, and so is partly reacted. On SiO₂ the precursor is taken up by reacting (O–H* + AlMe₂(OiPr) → O–AlMe₂* + iPrOH), at about 10^4 s⁻¹. On SiO₂ DFT didn't search for a barrier on the way to that path's start, so the rate may be too high. Its calculated uptake is within tenfold on the two by all 3 methods. It's over 1 s⁻¹ on both by all 3 methods. Its binding on oxidised Ru has these doubts. With the bound molecule taken off, the surface relaxed to a form 0.18 eV below the prepared one, and its binding counts from that. The bound molecule has a bond far longer than in the gas (Al–C, by 23%), so it's only loosely called whole. The search for poses also met a reacted state (AlMe₂(OiPr) → AlC₄H₁₀O* + CH₃*) at about -3.7 eV in r²SCAN+rVV10, below the bound molecule and every product on the surface that is given. No path to it is given, so the molecule may be held more firmly than these values and rates suggest.", "r²SCAN+rVV10": 0.0, "rev-vdW-DF2": 0.0, "optB88-vdW": 0.0}, {"member": "bare Cu(111)", "note": "By r²SCAN+rVV10, on Cu(111) the precursor is taken up by reacting (AlMe₂(OiPr) → C₅H₁₂AlO* + H*, by C–H scission), at about 10^4 s⁻¹. On Cu(111) that holds only if the H that it loses doesn't return. On SiO₂ the precursor is taken up by reacting (O–H* + AlMe₂(OiPr) → O–AlMe₂* + iPrOH), at about 10^4 s⁻¹. On SiO₂ DFT didn't search for a barrier on the way to that path's start, so the rate may be too high. Its calculated uptake is within tenfold on the two by r²SCAN+rVV10 and optB88-vdW, but left undecided between the two by rev-vdW-DF2. It's over 1 s⁻¹ on both by all 3 methods.", "r²SCAN+rVV10": 0.0, "optB88-vdW": -0.6}, {"member": "bare Mo(110)", "note": "By r²SCAN+rVV10, on Mo(110) the precursor binds by 2.9 eV and stays, and is assumed to be taken up at every collision, which is an upper limit, as any barrier on its way in is left out. On SiO₂ the precursor is taken up by reacting (O–H* + AlMe₂(OiPr) → O–AlMe₂* + iPrOH), at about 10^4 s⁻¹. On SiO₂ DFT didn't search for a barrier on the way to that path's start, so the rate may be too high. Its calculated uptake is within tenfold on the two by all 3 methods. It's over 1 s⁻¹ on both by all 3 methods.", "r²SCAN+rVV10": 0.0, "rev-vdW-DF2": 0.0, "optB88-vdW": 0.0}, {"member": "bare TiN(100)", "note": "By r²SCAN+rVV10, on TiN(100) the precursor binds by 2.9 eV and stays, and is assumed to be taken up at every collision, which is an upper limit, as any barrier on its way in is left out. On SiO₂ the precursor is taken up by reacting (O–H* + AlMe₂(OiPr) → O–AlMe₂* + iPrOH), at about 10^4 s⁻¹. On SiO₂ DFT didn't search for a barrier on the way to that path's start, so the rate may be too high. Its calculated uptake is within tenfold on the two by all 3 methods. It's over 1 s⁻¹ on both by all 3 methods.", "r²SCAN+rVV10": 0.0, "rev-vdW-DF2": 0.0, "optB88-vdW": 0.0}, {"member": "bare W(110)", "note": "By r²SCAN+rVV10, on W(110) the precursor binds by 3.0 eV and stays, and is assumed to be taken up at every collision, which is an upper limit, as any barrier on its way in is left out. On SiO₂ the precursor is taken up by reacting (O–H* + AlMe₂(OiPr) → O–AlMe₂* + iPrOH), at about 10^4 s⁻¹. On SiO₂ DFT didn't search for a barrier on the way to that path's start, so the rate may be too high. Its calculated uptake is within tenfold on the two by all 3 methods. It's over 1 s⁻¹ on both by all 3 methods.", "r²SCAN+rVV10": 0.0, "rev-vdW-DF2": 0.0, "optB88-vdW": 0.0}], "agreement": {"margin": 1.0, "all methods": {"on_each_member's_sign": {"agree": 0, "disagree": 0, "too_close_to_tell": 6}, "on_each_pair's_order": {"agree": 0, "disagree": 0, "too_close_to_tell": 15}}, "optB88-vdW against r²SCAN+rVV10": {"on_each_member's_sign": {"agree": 0, "disagree": 0, "too_close_to_tell": 6}, "on_each_pair's_order": {"agree": 0, "disagree": 0, "too_close_to_tell": 15}, "mean_difference": -0.1, "mean_absolute_difference_as_percent_of_the_mean_size": null, "mean_absolute_difference_in_changes_between_members_as_percent_of_their_mean_size": null}, "rev-vdW-DF2 against r²SCAN+rVV10": {"on_each_member's_sign": {"agree": 0, "disagree": 0, "too_close_to_tell": 5}, "on_each_pair's_order": {"agree": 0, "disagree": 0, "too_close_to_tell": 10}, "mean_difference": 0.0, "mean_absolute_difference_as_percent_of_the_mean_size": null, "mean_absolute_difference_in_changes_between_members_as_percent_of_their_mean_size": null}}}, {"quantity": "the precursor's binding energy on the first clean surface less that on the second, in eV, which is negative where the first binds it more strongly", "methods_and_checks": ["Plane-wave PAW DFT, on periodic slabs. Learned potentials quenched any glass and proposed the poses and paths, and r²SCAN+rVV10 refined the lowest, so it gives the structures, bond lengths and charges. The other functionals' energies are single points on those structures, with hybrids only where the slab has a gap. A lower pose or path may exist, and only a few sorts of first reaction were searched. This method's transition states missed our check against measurements: r²SCAN+rVV10 put 18 of 19, mostly of small molecules on silicon and metals, lower against the gas than experiments do, and was off by 0.38 eV on average (76% of their mean size, or 3.7 decades in a rate at 250 °C), and rev-vdW-DF2 by 0.30 eV (59%). A second check judged r²SCAN+rVV10's mean errors by pass marks that we fixed beforehand. Its measurements are mostly of small molecules, and its desorptions mostly of weakly bound ones, near 200 K. The 55 free-energy barriers to desorption from metals were 22% off, mostly too high, which passes, but is no better than guessing one value for all (rev-vdW-DF2 was 30% off, mostly too low, and misses). Without Au and Ag r²SCAN+rVV10's error is 32%, which would miss. The 31 on bare oxides and graphite were 18% off, which passes (rev-vdW-DF2 was 29% off, and misses). The 20 prefactors of desorption were 1.5 decades off, mostly too high, which only just passes, but is no better than guessing one value for all. The 16 free-energy barriers to a first reaction on metals were 26% off, mostly too low, which misses (rev-vdW-DF2 was 26% off, mostly too low, and misses). The 14 free-energy barriers to a layer's decomposition on metals were 51% off, mostly too high, which misses, and is no better than guessing one value for all (rev-vdW-DF2 was 50% off, and misses). The worst was four times too high, in a perfect layer that left its fragments no free site, and 3 more layers gave no value. The 10 chances that a precursor reacts at a collision were 4.2 decades off, too high in 8, which misses, and is no better than guessing one value for all (rev-vdW-DF2 was 4.0 decades off, too high in 8, and misses). About half of those references are our estimates from the dose that saturates a face, whereas the calculation is for its best site. The 12 chances that H₂ or CH₄ reacts at a collision with a metal were 1.6 decades off, too high in 12, which passes (rev-vdW-DF2 was 1.0 decades off, too high in 10, and passes). The 43 full layers' densities were 27% off, which misses. On metals the outcome was right for 42 of 43 molecules that react on heating, and 18 of 27 that leave whole, which misses. Another 5 of its slowest cases hadn't ended. No rate was checked for a precursor of Mo, Ru or Hf, on a native oxide, or for any precursor on a layer. These are calculated steps on ideal slabs, and no forecast of whether or where a film grows, even where the methods agree. A rule that we built on such steps called 22 of 50 published cases of selective deposition rightly (44%), where always saying “no selectivity” gets 25."], "members": [{"member": "Cu₂O(100) with 5.6 bridging OH per nm² (a model of copper's native oxide)", "note": "Its binding on oxidised Cu has these doubts. The face has rearranged under the bound molecule, in that 1 of its Cu–O bonds parted. The binding includes that, and no barrier to it was searched for.", "r²SCAN+rVV10": -0.08, "rev-vdW-DF2": 0.13, "optB88-vdW": 0.2, "HSE06-D3(BJ)": -0.05}, {"member": "a disordered RuO₂ layer on Ru(0001), with 3.8 OH per nm² (a model of ruthenium's native oxide)", "note": "Its binding on oxidised Ru has these doubts. With the bound molecule taken off, the surface relaxed to a form 0.18 eV below the prepared one, and its binding counts from that. The bound molecule has a bond far longer than in the gas (Al–C, by 23%), so it's only loosely called whole. The search for poses also met a reacted state (AlMe₂(OiPr) → AlC₄H₁₀O* + CH₃*) at about -3.7 eV in r²SCAN+rVV10, below the bound molecule and every product on the surface that is given. No path to it is given, so the molecule may be held more firmly than these values and rates suggest.", "r²SCAN+rVV10": -1.16, "rev-vdW-DF2": -1.08, "optB88-vdW": -0.97}, {"member": "bare Co(0001)", "r²SCAN+rVV10": -0.06, "rev-vdW-DF2": 0.07, "optB88-vdW": 0.24}, {"member": "bare Cu(111)", "r²SCAN+rVV10": 0.26, "rev-vdW-DF2": 0.48, "optB88-vdW": 0.64}, {"member": "bare Mo(110)", "r²SCAN+rVV10": -1.05, "rev-vdW-DF2": -0.89, "optB88-vdW": -0.57}, {"member": "bare TiN(100)", "r²SCAN+rVV10": -1.07, "rev-vdW-DF2": -0.82, "optB88-vdW": -0.72}, {"member": "bare W(110)", "r²SCAN+rVV10": -1.18, "rev-vdW-DF2": -0.96, "optB88-vdW": -0.65}]}]}